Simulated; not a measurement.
{"formula": "Li4NiCuGa2", "space_group": "P-4m2", "property": "relaxed structure and formation energy", "method": {"name": "r²SCAN", "program": "dft", "known_error": "On alloys and other crystals with few anions or none in our tests, it missed measured formation enthalpies by 0.05 eV per atom and volumes by 1.5% on average. Its competing phases and elements may have used any of our builds. Put on one zero, their energies agreed within 0.13 meV per atom in nine of ten, but about one magnetic run in fifty ended in another state."}, "notes": ["A learned potential took the relaxation's first steps, and DFT finished it. No distortion of lower symmetry was looked for, except any that an order of spins or orbitals brings, so the crystal may be unstable against one.", "The hull is built from a list of measured and predicted phases of these elements, in the same method. Most of those were relaxed by a learned potential and then loosely by DFT, which in a few left the potential's cell as it was.", "In our tests the cohesive energies of 22 transition metals missed by 0.4 eV per atom on average, and a compound carries its elements' errors in proportion.", "The states at the Fermi level are averaged over about 0.1 eV.", "A label such as Li1 counts that element's sites, in the structure's order.", "Our list of phases has no other structure of this formula, so none was compared."], "structure": {"cell": {"a": 4.161, "c": 5.917}, "sites": [["Li", "1a", 0, 0, 0], ["Li", "1c", 0.5, 0.5, 0.5], ["Li", "2g", 0, 0.5, 0.2482], ["Ni", "1b", 0.5, 0.5, 0], ["Cu", "1d", 0, 0, 0.5], ["Ga", "2g", 0, 0.5, 0.7634]], "relaxed_in": "r²SCAN", "before_relaxation": {"source": "a calculated one from the Open Quantum Materials Database", "space_group": "P-4m2", "cell": {"a": 4.177, "c": 5.907}, "sites": [["Li", "1a", 0, 0, 0], ["Li", "1c", 0.5, 0.5, 0.5], ["Li", "2g", 0, 0.5, 0.2484], ["Ni", "1b", 0.5, 0.5, 0], ["Cu", "1d", 0, 0, 0.5], ["Ga", "2g", 0, 0.5, 0.7612]]}}, "values": {"formation_energy_eV_per_atom": -0.256, "energy_above_hull_meV_per_atom": 10, "cohesive_energy_eV_per_atom": 2.82, "band_gap_eV": 0.0, "states_at_fermi_level_per_eV_per_atom": 0.35, "unenhanced_sommerfeld_coefficient_mJ_per_K2_per_mol_of_atoms": 0.83, "density_g_per_cm3": 4.69, "volume_Å3_per_atom": 12.8, "magnetic_order": "none", "dimensions_of_bonding": 3, "is_polar": false, "nearest_neighbours_Å": {"Li–Ga": 2.51, "Ni–Ga": 2.51, "Li–Li": 2.55, "Li–Cu": 2.56}, "neighbours": {"Li1": "4 Ga at 2.51 Å, 4 Li at 2.55 Å, 4 Ni at 2.94 Å and 2 Cu at 2.96 Å", "Li2": "4 Li at 2.56 Å, 4 Ga at 2.60 Å, 4 Cu at 2.94 Å and 2 Ni at 2.96 Å", "Li3": "4 Li (2 at 2.55 and 2 at 2.56 Å), 2 Ni at 2.55 Å, 2 Cu at 2.56 Å and 5 Ga (1 at 2.87 and 4 at 2.94 Å)", "Ni": "4 Ga at 2.51 Å and 10 Li (4 at 2.55, 4 at 2.94 and 2 at 2.96 Å)", "Cu": "10 Li (4 at 2.56, 4 at 2.94 and 2 at 2.96 Å) and 4 Ga at 2.60 Å", "Ga": "9 Li at 2.51 to 2.94 Å, 2 Ni at 2.51 Å and 2 Cu at 2.60 Å"}, "lowest_mixture_of_other_formulas": [{"formula": "Li2Ga", "space_group": "Cmcm", "share_of_atoms": 0.562, "formation_energy_eV_per_atom": -0.323, "structure_is_from": "the Materials Project"}, {"formula": "LiNi2Ga", "space_group": "Fm-3m", "share_of_atoms": 0.25, "formation_energy_eV_per_atom": -0.309, "structure_is_from": "the Materials Project"}, {"formula": "LiCu2", "space_group": "Fd-3m", "share_of_atoms": 0.188, "formation_energy_eV_per_atom": -0.039, "structure_is_from": "Alexandria"}], "energy_above_that_mixture_meV_per_atom": 10}, "notes_on_the_results": {"notes": ["The formation energy is relative to bcc Li, ferromagnetic fcc Ni, fcc Cu and α-Ga.", "No lower state came from starting with parallel or opposed spins."]}, "run_times": {"relaxation_and_ground_state": ["The learned potential PET-OMat, first guess at the structure, which DFT may not use (8 atoms): 10 s on 4 vCPUs (Intel Xeon).", "r²SCAN single point, 11 runs: from 8 s (8 atoms, 288 k-points, light settings) to 59 s (16 atoms, 144 k-points, spin-polarised, light settings) on 4 vCPUs (Intel Xeon), summing to 4.0 min.", "r²SCAN single point (16 atoms, 150 k-points, spin-polarised, light settings): 14 s on 16 vCPUs (Intel Xeon).", "r²SCAN relaxation (8 atoms, 392 k-points, 5 steps): 15 s on 4 vCPUs (Intel Xeon).", "r²SCAN single point with band energies (8 atoms, 490 k-points, bands at 207 k-points): 27 s on 4 vCPUs (Intel Xeon).", "Together these used 23 vCPU-minutes."]}}